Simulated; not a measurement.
{"series": "A molecule parts over two of the surface's atoms (the etchant: HCl; the proton's relay: none; the earlier steps: 2 × HCl on one anion; the atoms to which its halves are drawn: a cation and PH₂)", "what_changes": "the surface and its site", "about": "These values are gathered from the members' own records, and the series may have further members that aren't given here. A pair of members is compared in the methods that have both. The methods disagree on it if two put it in opposite orders, each by more than any stated margin, and it's otherwise too close to tell if one is within that margin. Signs are counted likewise. A percentage is null where the mean size is within the margin. Agreement between methods doesn't show that they're right.", "quantities": [{"quantity": "the barrier from the lowest earlier minimum on the surface to the saddle, in eV", "methods_and_checks": ["Plane-wave PAW DFT on slabs in the DFT code, with no zero-point terms. A learned potential proposed the structures, r²SCAN+rVV10 converged them, and any other method is a single point on those. This sort of step hasn't been checked against measurements. Where 17 saddles from the same search were set against experiments, mostly for small molecules on silicon and metals, r²SCAN+rVV10's energy from the gas was off by 0.38 eV on average (70% of their mean size), and too low in 16. RPBE has no dispersion term, so can put a state that dispersion binds, as it does a large adsorbed molecule, far too high. The methods' agreement is therefore also counted without it."], "members": [{"member": "bare GaP(110); Ga and PH₂", "note": "Its own record lists a doubt.", "r²SCAN+rVV10": 0.77, "HSE06-D3(BJ)": 0.83, "rev-vdW-DF2": 0.7, "RPBE": 0.84, "ωB97M-V": 0.88}, {"member": "bare InP(110); In and PH₂", "note": "Its own record lists a doubt. It counts from the gas bound at another site. It counts from a form of the surface 0.14 eV below the prepared one.", "r²SCAN+rVV10": 0.67, "HSE06-D3(BJ)": 0.71, "rev-vdW-DF2": 0.63, "RPBE": 0.56, "ωB97M-V": 0.65}], "agreement": {"margin": 0.03, "all methods but RPBE": {"on_each_member's_sign": {"agree": 2, "disagree": 0}, "on_each_pair's_order": {"agree": 1, "disagree": 0}}, "all methods": {"on_each_member's_sign": {"agree": 2, "disagree": 0}, "on_each_pair's_order": {"agree": 1, "disagree": 0}}, "HSE06-D3(BJ) against r²SCAN+rVV10": {"on_each_member's_sign": {"agree": 2, "disagree": 0}, "on_each_pair's_order": {"agree": 1, "disagree": 0}, "mean_difference": 0.05, "mean_absolute_difference_as_percent_of_the_mean_size": 6.9, "mean_absolute_difference_in_changes_between_members_as_percent_of_their_mean_size": 20.0}, "rev-vdW-DF2 against r²SCAN+rVV10": {"on_each_member's_sign": {"agree": 2, "disagree": 0}, "on_each_pair's_order": {"agree": 1, "disagree": 0}, "mean_difference": -0.055, "mean_absolute_difference_as_percent_of_the_mean_size": 7.6, "mean_absolute_difference_in_changes_between_members_as_percent_of_their_mean_size": 30.0}, "ωB97M-V against r²SCAN+rVV10": {"on_each_member's_sign": {"agree": 2, "disagree": 0}, "on_each_pair's_order": {"agree": 1, "disagree": 0}, "mean_difference": 0.045, "mean_absolute_difference_as_percent_of_the_mean_size": 9.0, "mean_absolute_difference_in_changes_between_members_as_percent_of_their_mean_size": 130.0}, "RPBE against r²SCAN+rVV10": {"on_each_member's_sign": {"agree": 2, "disagree": 0}, "on_each_pair's_order": {"agree": 1, "disagree": 0}, "mean_difference": -0.02, "mean_absolute_difference_as_percent_of_the_mean_size": 12.5, "mean_absolute_difference_in_changes_between_members_as_percent_of_their_mean_size": 180.0}}}, {"quantity": "the largest rise on the whole way from the reactants to the products, any desorption included, in eV", "methods_and_checks": ["Plane-wave PAW DFT on slabs in the DFT code, with no zero-point terms. A learned potential proposed the structures, r²SCAN+rVV10 converged them, and any other method is a single point on those. This sort of step hasn't been checked against measurements. Where 17 saddles from the same search were set against experiments, mostly for small molecules on silicon and metals, r²SCAN+rVV10's energy from the gas was off by 0.38 eV on average (70% of their mean size), and too low in 16. RPBE has no dispersion term, so can put a state that dispersion binds, as it does a large adsorbed molecule, far too high. The methods' agreement is therefore also counted without it."], "members": [{"member": "bare GaP(110); Ga and PH₂", "note": "Its own record lists a doubt. In r²SCAN+rVV10 its surface after the step lies 1.35 eV above the lowest product found, so a better way to the gas may need up to that much less.", "r²SCAN+rVV10": 1.09, "HSE06-D3(BJ)": 1.33, "rev-vdW-DF2": 0.88, "RPBE": 0.84, "ωB97M-V": 1.01}, {"member": "bare InP(110); In and PH₂", "note": "Its own record lists a doubt. It counts from the gas bound at another site. It counts from a form of the surface 0.14 eV below the prepared one. Once what leaves is taken away, Cl61 moves by 2.8 Å and bonds to In53. No path with both motions was calculated, and one may rise higher.", "r²SCAN+rVV10": 0.67, "HSE06-D3(BJ)": 0.71, "rev-vdW-DF2": 0.63, "RPBE": 0.56, "ωB97M-V": 0.65}], "agreement": {"margin": 0.03, "all methods but RPBE": {"on_each_member's_sign": {"agree": 2, "disagree": 0}, "on_each_pair's_order": {"agree": 1, "disagree": 0}}, "all methods": {"on_each_member's_sign": {"agree": 2, "disagree": 0}, "on_each_pair's_order": {"agree": 1, "disagree": 0}}, "HSE06-D3(BJ) against r²SCAN+rVV10": {"on_each_member's_sign": {"agree": 2, "disagree": 0}, "on_each_pair's_order": {"agree": 1, "disagree": 0}, "mean_difference": 0.14, "mean_absolute_difference_as_percent_of_the_mean_size": 15.9, "mean_absolute_difference_in_changes_between_members_as_percent_of_their_mean_size": 47.6}, "rev-vdW-DF2 against r²SCAN+rVV10": {"on_each_member's_sign": {"agree": 2, "disagree": 0}, "on_each_pair's_order": {"agree": 1, "disagree": 0}, "mean_difference": -0.125, "mean_absolute_difference_as_percent_of_the_mean_size": 14.2, "mean_absolute_difference_in_changes_between_members_as_percent_of_their_mean_size": 40.5}, "ωB97M-V against r²SCAN+rVV10": {"on_each_member's_sign": {"agree": 2, "disagree": 0}, "on_each_pair's_order": {"agree": 1, "disagree": 0}, "mean_difference": -0.05, "mean_absolute_difference_as_percent_of_the_mean_size": 5.7, "mean_absolute_difference_in_changes_between_members_as_percent_of_their_mean_size": 14.3}, "RPBE against r²SCAN+rVV10": {"on_each_member's_sign": {"agree": 2, "disagree": 0}, "on_each_pair's_order": {"agree": 1, "disagree": 0}, "mean_difference": -0.18, "mean_absolute_difference_as_percent_of_the_mean_size": 20.5, "mean_absolute_difference_in_changes_between_members_as_percent_of_their_mean_size": 33.3}}}, {"quantity": "the saddle's energy from the gas, in eV", "methods_and_checks": ["Plane-wave PAW DFT on slabs in the DFT code, with no zero-point terms. A learned potential proposed the structures, r²SCAN+rVV10 converged them, and any other method is a single point on those. This sort of step hasn't been checked against measurements. Where 17 saddles from the same search were set against experiments, mostly for small molecules on silicon and metals, r²SCAN+rVV10's energy from the gas was off by 0.38 eV on average (70% of their mean size), and too low in 16. RPBE has no dispersion term, so can put a state that dispersion binds, as it does a large adsorbed molecule, far too high. The methods' agreement is therefore also counted without it."], "members": [{"member": "bare GaP(110); Ga and PH₂", "note": "Its own record lists a doubt. Its saddle is very loose, or another motion's.", "r²SCAN+rVV10": 0.36, "HSE06-D3(BJ)": 0.38, "rev-vdW-DF2": 0.31, "RPBE": 0.82, "ωB97M-V": 0.5}, {"member": "bare InP(110); In and PH₂", "note": "Its own record lists a doubt. It counts from a form of the surface 0.14 eV below the prepared one.", "r²SCAN+rVV10": -0.09, "HSE06-D3(BJ)": -0.03, "rev-vdW-DF2": -0.01, "RPBE": 0.47, "ωB97M-V": 0.15}], "agreement": {"margin": 0.03, "all methods but RPBE": {"on_each_member's_sign": {"agree": 1, "disagree": 1}, "on_each_pair's_order": {"agree": 1, "disagree": 0}}, "all methods": {"on_each_member's_sign": {"agree": 1, "disagree": 1}, "on_each_pair's_order": {"agree": 1, "disagree": 0}}, "HSE06-D3(BJ) against r²SCAN+rVV10": {"on_each_member's_sign": {"agree": 1, "disagree": 0, "too_close_to_tell": 1}, "on_each_pair's_order": {"agree": 1, "disagree": 0}, "mean_difference": 0.04, "mean_absolute_difference_as_percent_of_the_mean_size": 17.8, "mean_absolute_difference_in_changes_between_members_as_percent_of_their_mean_size": 8.9}, "rev-vdW-DF2 against r²SCAN+rVV10": {"on_each_member's_sign": {"agree": 1, "disagree": 0, "too_close_to_tell": 1}, "on_each_pair's_order": {"agree": 1, "disagree": 0}, "mean_difference": 0.015, "mean_absolute_difference_as_percent_of_the_mean_size": 28.9, "mean_absolute_difference_in_changes_between_members_as_percent_of_their_mean_size": 28.9}, "ωB97M-V against r²SCAN+rVV10": {"on_each_member's_sign": {"agree": 1, "disagree": 1}, "on_each_pair's_order": {"agree": 1, "disagree": 0}, "mean_difference": 0.19, "mean_absolute_difference_as_percent_of_the_mean_size": 84.4, "mean_absolute_difference_in_changes_between_members_as_percent_of_their_mean_size": 22.2}, "RPBE against r²SCAN+rVV10": {"on_each_member's_sign": {"agree": 1, "disagree": 1}, "on_each_pair's_order": {"agree": 1, "disagree": 0}, "mean_difference": 0.51, "mean_absolute_difference_as_percent_of_the_mean_size": 226.7, "mean_absolute_difference_in_changes_between_members_as_percent_of_their_mean_size": 22.2}}}, {"quantity": "the adsorption energy, in eV", "methods_and_checks": ["Plane-wave PAW DFT on slabs in the DFT code, with no zero-point terms. A learned potential proposed the structures, r²SCAN+rVV10 converged them, and any other method is a single point on those. This sort of step hasn't been checked against measurements. Where 17 saddles from the same search were set against experiments, mostly for small molecules on silicon and metals, r²SCAN+rVV10's energy from the gas was off by 0.38 eV on average (70% of their mean size), and too low in 16. RPBE has no dispersion term, so can put a state that dispersion binds, as it does a large adsorbed molecule, far too high. The methods' agreement is therefore also counted without it."], "members": [{"member": "bare GaP(110); Ga and PH₂", "note": "Its own record lists a doubt.", "rev-vdW-DF2": -0.39, "RPBE": 0.14, "ωB97M-V": -0.38}, {"member": "bare InP(110); In and PH₂", "note": "Its own record lists a doubt. It counts from a form of the surface 0.14 eV below the prepared one.", "HSE06-D3(BJ)": -0.74, "rev-vdW-DF2": -0.64, "RPBE": -0.09, "ωB97M-V": -0.5}]}, {"quantity": "the reaction energy, in eV", "methods_and_checks": ["Plane-wave PAW DFT on slabs in the DFT code, with no zero-point terms. A learned potential proposed the structures, r²SCAN+rVV10 converged them, and any other method is a single point on those. This sort of step hasn't been checked against measurements. Where 17 saddles from the same search were set against experiments, mostly for small molecules on silicon and metals, r²SCAN+rVV10's energy from the gas was off by 0.38 eV on average (70% of their mean size), and too low in 16. RPBE has no dispersion term, so can put a state that dispersion binds, as it does a large adsorbed molecule, far too high. The methods' agreement is therefore also counted without it."], "members": [{"member": "bare GaP(110); Ga and PH₂", "note": "Its own record lists a doubt. It's to the lowest product found, which is at another bond or site than the path. The path's own is +0.64 eV in r²SCAN+rVV10.", "r²SCAN+rVV10": -0.71, "HSE06-D3(BJ)": -0.53, "rev-vdW-DF2": -0.75, "RPBE": -0.85, "ωB97M-V": -0.8}, {"member": "bare InP(110); In and PH₂", "note": "Its own record lists a doubt. It counts from a form of the surface 0.14 eV below the prepared one. It's to the lowest product found. The path's own is -0.26 eV in r²SCAN+rVV10.", "r²SCAN+rVV10": -0.57, "HSE06-D3(BJ)": -0.47, "rev-vdW-DF2": -0.52, "RPBE": -0.58, "ωB97M-V": -0.58}], "agreement": {"margin": 0.03, "all methods but RPBE": {"on_each_member's_sign": {"agree": 2, "disagree": 0}, "on_each_pair's_order": {"agree": 1, "disagree": 0}}, "all methods": {"on_each_member's_sign": {"agree": 2, "disagree": 0}, "on_each_pair's_order": {"agree": 1, "disagree": 0}}, "HSE06-D3(BJ) against r²SCAN+rVV10": {"on_each_member's_sign": {"agree": 2, "disagree": 0}, "on_each_pair's_order": {"agree": 1, "disagree": 0}, "mean_difference": 0.14, "mean_absolute_difference_as_percent_of_the_mean_size": 21.9, "mean_absolute_difference_in_changes_between_members_as_percent_of_their_mean_size": 57.1}, "rev-vdW-DF2 against r²SCAN+rVV10": {"on_each_member's_sign": {"agree": 2, "disagree": 0}, "on_each_pair's_order": {"agree": 1, "disagree": 0}, "mean_difference": 0.005, "mean_absolute_difference_as_percent_of_the_mean_size": 7.0, "mean_absolute_difference_in_changes_between_members_as_percent_of_their_mean_size": 64.3}, "ωB97M-V against r²SCAN+rVV10": {"on_each_member's_sign": {"agree": 2, "disagree": 0}, "on_each_pair's_order": {"agree": 1, "disagree": 0}, "mean_difference": -0.05, "mean_absolute_difference_as_percent_of_the_mean_size": 7.8, "mean_absolute_difference_in_changes_between_members_as_percent_of_their_mean_size": 57.1}, "RPBE against r²SCAN+rVV10": {"on_each_member's_sign": {"agree": 2, "disagree": 0}, "on_each_pair's_order": {"agree": 1, "disagree": 0}, "mean_difference": -0.075, "mean_absolute_difference_as_percent_of_the_mean_size": 11.7, "mean_absolute_difference_in_changes_between_members_as_percent_of_their_mean_size": 92.9}}}]}